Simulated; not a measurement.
{"material": "amorphous Mg₀.₈Al₀.₂O₁.₁ on Ge", "family": "amorphous insulators on silicon, germanium and other cubic channels", "design": {"channel": "Ge", "host": "Mg", "guest": "Al", "share": 0.2, "nitrogen": 0}, "what": "one periodic stack of amorphous Mg₀.₈Al₀.₂O₁.₁ and Ge(001), with two interfaces", "formula": "Al16Mg64Ge88O104", "method": "A stack is periodic, with two abrupt interfaces on Ge(001), and has no native oxide, interlayer, hydrogen or fixed charge. The insulator has just enough extra anions to take the electrons of the faces' cut bonds. The insulator was melted and quenched between the faces by the learned potential PET-MAD, with every mass set to 25 u, under restraints that keep the channel whole, its back bonds free of anions, the anions apart and the film unpolarised. Then r²SCAN relaxed it for up to about eight steps at one k-point, with the channel's inner planes held, and lined up the two sides by the potentials at their atoms. The insulator's edges are medians over 6 cells of the glass alone, which PET-MAD quenched and r²SCAN relaxed. They are from PBE0 with 1/ε∞ of exact exchange, in one snapshot of PET-MAD's zero-point and 300 K vibrations. The channel's edges are HSE06's at r²SCAN's lattice, with the valence edge raised as spin–orbit coupling raises r²SCAN's. The code is our DFT code, but for the channel's lattice and spin–orbit shift and the glass's ε∞, which are VASP's.", "check_against_measurements": {"summary": "This method failed its check, against internal photoemission from one group on 12 channels and photoemission from seven groups on silicon. Between channels, a change in the insulator's conduction edge over the channel's valence edge was 0.68 eV off (root mean square), where 0.5 was allowed and predicting no change gives 0.70. A change of insulator was 0.69 eV off for electrons, against 0.64, and 0.87 for holes, against 0.92. Without silica, both were about twice as far off as predicting no change. Against internal photoemission, the conduction edges of insulators other than silica lay 0.5 eV too low on silicon, on average, and 0.5 eV too high on germanium. Barriers for holes were 0.7 eV too high on average, and Al₂O₃'s and HfO₂'s on silicon 0.9 to 2.3 eV too high. Nine of the alloy channels weren't compared, SiGe among them. The channel's gap, which the barrier for electrons subtracts, is unchecked, as are the density, the permittivity and the bonds.", "properties": {}}, "caveats": ["The potential feels no long-range field, and it sets where the ions near the interface end up, and so the interface's dipole. Melting eight pairs again in r²SCAN moved their mean barriers by up to 0.7 eV, and the standard errors leave that out.", "A stack has a gap if r²SCAN gives it over 0.3 eV at its one k-point. The others are averaged in, and the mean is unsound if they are the majority.", "By our own rule, a cell is partly crystallised if its cations' strongest Bragg peak is over half a perfect crystal's. Glassy ones have 0.15 to 0.4 of it, and some lie between.", "The hybrid's gaps of these glasses can miss those of real films by about 2 eV either way. Silica's is 9.9 eV against a measured 8.9 (Afanas'ev and Stesmans, 2000)."], "this_stack": {"electron_barrier_ev": 2.61, "hole_barrier_ev": 2.837, "r2scan_gap_at_one_k_point_ev": 0.753}, "mean_of_all_stacks": {"electron_barrier_ev": 2.696, "hole_barrier_ev": 2.753, "percent_with_a_gap": 80.0}, "partly_crystallised": false, "strongest_bragg_peak_of_the_cations": 0.146, "mean_atom_of_the_channel_faces": {"bonds_to_insulator_anions": 2.062, "bonds_to_insulator_cations": 0.188, "bonds_along_the_face": 0.0, "share_with_under_four_bonds": 0.0}, "largest_force_left_ev_angstrom": 0.076, "quench_ps": 14.7, "structure_from_learned_potential": {"lattice_angstrom": [[11.361, 0.0, 0.0], [0.0, 11.361, 0.0], [0.0, 0.0, 32.957]], "sites_fractional": [["Ge", 0.0214, 0.013, 0.4504], ["Ge", 0.266, 0.2698, 0.4213], ["Ge", 0.0328, 0.5207, 0.4302], ["Ge", 0.241, 0.7402, 0.4209], ["Ge", 0.5345, 0.0308, 0.4268], ["Ge", 0.7471, 0.2471, 0.4339], ["Ge", 0.4824, 0.4945, 0.4233], ["Ge", 0.747, 0.7522, 0.4498], ["Ge", 0.122, 0.3799, 0.3829], ["Ge", 0.3855, 0.1254, 0.3838], ["Ge", 0.119, 0.8935, 0.3897], ["Ge", 0.3792, 0.6325, 0.3798], ["Ge", 0.6335, 0.3787, 0.3881], ["Ge", 0.8939, 0.1236, 0.3948], ["Ge", 0.6489, 0.8766, 0.393], ["Ge", 0.8726, 0.6356, 0.3963], ["Ge", 0.9973, 0.2483, 0.3452], ["Ge", 0.2522, 0.9998, 0.3444], ["Ge", 0.9992, 0.7556, 0.3479], ["Ge", 0.2521, 0.5015, 0.3417], ["Ge", 0.5064, 0.2565, 0.3437], ["Ge", 0.7613, 0.0062, 0.3476], ["Ge", 0.5137, 0.7624, 0.3455], ["Ge", 0.7583, 0.5081, 0.3475], ["Ge", 0.125, 0.125, 0.3016], ["Ge", 0.375, 0.375, 0.3016], ["Ge", 0.125, 0.625, 0.3016], ["Ge", 0.375, 0.875, 0.3016], ["Ge", 0.625, 0.125, 0.3016], ["Ge", 0.875, 0.375, 0.3016], ["Ge", 0.625, 0.625, 0.3016], ["Ge", 0.875, 0.875, 0.3016], ["Ge", 0.0, 0.0, 0.2585], ["Ge", 0.25, 0.25, 0.2585], ["Ge", 0.0, 0.5, 0.2585], ["Ge", 0.25, 0.75, 0.2585], ["Ge", 0.5, 0.0, 0.2585], ["Ge", 0.75, 0.25, 0.2585], ["Ge", 0.5, 0.5, 0.2585], ["Ge", 0.75, 0.75, 0.2585], ["Ge", 0.125, 0.375, 0.2154], ["Ge", 0.375, 0.125, 0.2154], ["Ge", 0.125, 0.875, 0.2154], ["Ge", 0.375, 0.625, 0.2154], ["Ge", 0.625, 0.375, 0.2154], ["Ge", 0.875, 0.125, 0.2154], ["Ge", 0.625, 0.875, 0.2154], ["Ge", 0.875, 0.625, 0.2154], ["Ge", 0.0, 0.25, 0.1724], ["Ge", 0.25, 0.0, 0.1724], ["Ge", 0.0, 0.75, 0.1724], ["Ge", 0.25, 0.5, 0.1724], ["Ge", 0.5, 0.25, 0.1724], ["Ge", 0.75, 0.0, 0.1724], ["Ge", 0.5, 0.75, 0.1724], ["Ge", 0.75, 0.5, 0.1724], ["Ge", 0.125, 0.125, 0.1293], ["Ge", 0.375, 0.375, 0.1293], ["Ge", 0.125, 0.625, 0.1293], ["Ge", 0.375, 0.875, 0.1293], ["Ge", 0.625, 0.125, 0.1293], ["Ge", 0.875, 0.375, 0.1293], ["Ge", 0.625, 0.625, 0.1293], ["Ge", 0.875, 0.875, 0.1293], ["Ge", 0.0005, 0.9983, 0.0827], ["Ge", 0.2529, 0.2473, 0.086], ["Ge", 0.004, 0.4934, 0.0844], ["Ge", 0.2554, 0.7487, 0.0844], ["Ge", 0.5041, 0.9941, 0.0874], ["Ge", 0.7649, 0.2425, 0.0862], ["Ge", 0.5004, 0.4995, 0.0861], ["Ge", 0.7621, 0.7422, 0.087], ["Ge", 0.1304, 0.3663, 0.041], ["Ge", 0.3809, 0.1193, 0.0454], ["Ge", 0.1257, 0.8677, 0.04], ["Ge", 0.3898, 0.6314, 0.0402], ["Ge", 0.6372, 0.3725, 0.0489], ["Ge", 0.8878, 0.1291, 0.0356], ["Ge", 0.6427, 0.8752, 0.0483], ["Ge", 0.885, 0.6229, 0.0406], ["Ge", 0.0437, 0.2262, 0.9887], ["Ge", 0.2543, 0.9991, 0.0013], ["Ge", 0.0267, 0.7224, 0.9938], ["Ge", 0.2433, 0.514, 0.0032], ["Ge", 0.5335, 0.2279, 0.0085], ["Ge", 0.7363, 0.0099, 0.0003], ["Ge", 0.5523, 0.7391, 0.0012], ["Ge", 0.7379, 0.5092, 0.0029], ["O", 0.6064, 0.0996, 0.9844], ["Mg", 0.2689, 0.0386, 0.818], ["Al", 0.5717, 0.0317, 0.7386], ["Mg", 0.705, 0.2196, 0.6387], ["Mg", 0.9849, 0.4477, 0.8267], ["O", 0.7561, 0.2266, 0.9053], ["O", 0.1358, 0.6311, 0.6015], ["O", 0.0432, 0.698, 0.53], ["Mg", 0.2089, 0.0681, 0.9207], ["Al", 0.9895, 0.0717, 0.5411], ["Mg", 0.3689, 0.6262, 0.6444], ["O", 0.3696, 0.1463, 0.9257], ["O", 0.0646, 0.484, 0.8815], ["O", 0.5446, 0.4573, 0.7435], ["Mg", 0.9247, 0.9825, 0.7659], ["O", 0.0487, 0.1073, 0.6378], ["O", 0.4918, 0.605, 0.6814], ["O", 0.9966, 0.7505, 0.9423], ["Mg", 0.6181, 0.4045, 0.5038], ["Mg", 0.5148, 0.3031, 0.7166], ["Mg", 0.0194, 0.0639, 0.8623], ["O", 0.3857, 0.485, 0.61], ["O", 0.0102, 0.7636, 0.857], ["O", 0.6655, 0.8373, 0.8307], ["Mg", 0.8979, 0.3394, 0.9024], ["O", 0.1657, 0.0299, 0.4766], ["Mg", 0.8806, 0.5975, 0.6698], ["O", 0.3561, 0.7846, 0.6265], ["Mg", 0.9307, 0.367, 0.5142], ["Mg", 0.6296, 0.9811, 0.5772], ["O", 0.2389, 0.8664, 0.8382], ["Mg", 0.165, 0.2017, 0.6013], ["O", 0.31, 0.8198, 0.7243], ["Mg", 0.1333, 0.3115, 0.8689], ["O", 0.2353, 0.2692, 0.4751], ["O", 0.4396, 0.3991, 0.8151], ["Al", 0.4871, 0.5356, 0.786], ["O", 0.7828, 0.3485, 0.7223], ["Mg", 0.4569, 0.8081, 0.7548], ["O", 0.8382, 0.1589, 0.6735], ["O", 0.8618, 0.8929, 0.6441], ["Mg", 0.0914, 0.2151, 0.778], ["Mg", 0.7283, 0.4673, 0.7606], ["O", 0.5812, 0.1823, 0.7482], ["Mg", 0.7019, 0.8538, 0.7702], ["O", 0.5249, 0.9462, 0.7786], ["O", 0.9645, 0.2647, 0.8486], ["O", 0.2181, 0.0077, 0.5943], ["O", 0.6667, 0.7785, 0.6571], ["Mg", 0.3305, 0.7211, 0.8492], ["O", 0.3627, 0.3926, 0.4305], ["O", 0.6461, 0.625, 0.9792], ["Mg", 0.6499, 0.3368, 0.9304], ["O", 0.728, 0.9964, 0.7327], ["Mg", 0.5665, 0.236, 0.8061], ["Mg", 0.8264, 0.2221, 0.8139], ["Al", 0.4947, 0.1353, 0.5078], ["Al", 0.6225, 0.6749, 0.6943], ["O", 0.7842, 0.7312, 0.8975], ["O", 0.7107, 0.8283, 0.5728], ["O", 0.6915, 0.1187, 0.8303], ["Mg", 0.9942, 0.1421, 0.6954], ["O", 0.3445, 0.2032, 0.6058], ["O", 0.3445, 0.1027, 0.5288], ["Mg", 0.839, 0.828, 0.8439], ["O", 0.2812, 0.8316, 0.5424], ["Mg", 0.9592, 0.3778, 0.6223], ["O", 0.0704, 0.9708, 0.9117], ["Mg", 0.7174, 0.5763, 0.9166], ["O", 0.8159, 0.7546, 0.4994], ["Mg", 0.3575, 0.3911, 0.4928], ["O", 0.2865, 0.5053, 0.5304], ["O", 0.1551, 0.3639, 0.8081], ["O", 0.2999, 0.5531, 0.849], ["O", 0.9215, 0.5115, 0.773], ["Mg", 0.4636, 0.5403, 0.5612], ["Al", 0.7311, 0.0891, 0.8817], ["O", 0.8674, 0.8213, 0.7825], ["Mg", 0.7674, 0.4918, 0.5858], ["Mg", 0.3793, 0.8973, 0.6734], ["O", 0.9833, 0.867, 0.4614], ["Mg", 0.2161, 0.5363, 0.9034], ["O", 0.7723, 0.3069, 0.487], ["O", 0.845, 0.6452, 0.6115], ["O", 0.53, 0.8276, 0.9575], ["O", 0.7392, 0.5731, 0.6992], ["O", 0.29, 0.4638, 0.9563], ["Mg", 0.4511, 0.6898, 0.4893], ["Mg", 0.2366, 0.6709, 0.7421], ["O", 0.6024, 0.0036, 0.8962], ["Mg", 0.1224, 0.6731, 0.6581], ["O", 0.3055, 0.3539, 0.8874], ["O", 0.3317, 0.7821, 0.4617], ["O", 0.9338, 0.0927, 0.4898], ["O", 0.6401, 0.1362, 0.4493], ["O", 0.1125, 0.7412, 0.7745], ["Mg", 0.5616, 0.9971, 0.8337], ["Al", 0.3554, 0.0674, 0.5824], ["O", 0.1527, 0.6231, 0.4448], ["O", 0.4957, 0.7467, 0.8798], ["Mg", 0.1395, 0.8174, 0.5752], ["O", 0.1657, 0.1204, 0.9797], ["O", 0.4921, 0.2889, 0.5043], ["O", 0.1298, 0.6084, 0.9859], ["Mg", 0.1509, 0.587, 0.5045], ["Mg", 0.7713, 0.141, 0.5171], ["O", 0.0237, 0.2722, 0.9392], ["O", 0.0259, 0.466, 0.4803], ["O", 0.2215, 0.0997, 0.7635], ["O", 0.3245, 0.5323, 0.765], ["Mg", 0.1905, 0.9485, 0.7332], ["Mg", 0.912, 0.9005, 0.9234], ["O", 0.0462, 0.9785, 0.8097], ["O", 0.018, 0.9675, 0.7136], ["O", 0.1893, 0.1388, 0.8637], ["O", 0.7831, 0.3771, 0.6274], ["O", 0.5919, 0.4631, 0.895], ["Mg", 0.1274, 0.814, 0.9007], ["O", 0.0039, 0.9188, 0.5479], ["O", 0.7741, 0.4435, 0.9562], ["Mg", 0.7691, 0.1787, 0.7286], ["Al", 0.57, 0.7174, 0.8329], ["Al", 0.9586, 0.8132, 0.5105], ["Mg", 0.9475, 0.6265, 0.8902], ["Mg", 0.6804, 0.9513, 0.6721], ["Al", 0.9773, 0.8604, 0.6774], ["O", 0.4618, 0.9573, 0.5835], ["O", 0.6214, 0.5778, 0.8148], ["O", 0.1012, 0.8496, 0.6434], ["Mg", 0.3081, 0.9258, 0.4942], ["Mg", 0.9838, 0.6088, 0.5758], ["O", 0.4347, 0.1194, 0.8291], ["O", 0.1362, 0.3615, 0.6186], ["O", 0.9937, 0.4719, 0.6736], ["Mg", 0.6628, 0.7087, 0.5337], ["O", 0.9804, 0.7156, 0.6961], ["Al", 0.1556, 0.9958, 0.6418], ["O", 0.3461, 0.3297, 0.6947], ["O", 0.9269, 0.4497, 0.5648], ["O", 0.5169, 0.9768, 0.6934], ["Mg", 0.8698, 0.0626, 0.6232], ["Al", 0.7712, 0.7843, 0.6182], ["O", 0.2557, 0.708, 0.9076], ["Mg", 0.16, 0.4086, 0.6774], ["Al", 0.2097, 0.151, 0.5069], ["Mg", 0.6952, 0.4557, 0.8471], ["O", 0.6194, 0.0934, 0.5336], ["O", 0.9172, 0.1621, 0.7648], ["O", 0.8368, 0.4945, 0.876], ["Mg", 0.6479, 0.8376, 0.9085], ["O", 0.4906, 0.5169, 0.4774], ["O", 0.2525, 0.0281, 0.6815], ["Mg", 0.2235, 0.4832, 0.5876], ["O", 0.8708, 0.1335, 0.5666], ["O", 0.7782, 0.9313, 0.9582], ["O", 0.6402, 0.5193, 0.5479], ["Mg", 0.6994, 0.4202, 0.6774], ["O", 0.6127, 0.7171, 0.4731], ["O", 0.1052, 0.1782, 0.5441], ["Mg", 0.4359, 0.4615, 0.8715], ["O", 0.8531, 0.9907, 0.8752], ["O", 0.6906, 0.0553, 0.6242], ["O", 0.5114, 0.3141, 0.9651], ["O", 0.2395, 0.5761, 0.6866], ["Mg", 0.4897, 0.0327, 0.9405], ["O", 0.6088, 0.7439, 0.7405], ["O", 0.4432, 0.6969, 0.8008], ["Al", 0.3989, 0.8156, 0.5763], ["Mg", 0.3899, 0.4967, 0.7111], ["Mg", 0.9537, 0.6846, 0.7586], ["Mg", 0.2565, 0.1854, 0.7123], ["Mg", 0.3527, 0.3106, 0.9423], ["Mg", 0.3539, 0.1993, 0.8699], ["Mg", 0.388, 0.7885, 0.9276], ["Al", 0.0963, 0.8323, 0.8173], ["O", 0.5739, 0.3092, 0.6619], ["Mg", 0.9474, 0.395, 0.7257], ["O", 0.4848, 0.7087, 0.5487], ["O", 0.3154, 0.9388, 0.9556], ["O", 0.0953, 0.2766, 0.7166], ["O", 0.7097, 0.3451, 0.8052], ["Al", 0.2839, 0.4496, 0.8092], ["O", 0.4564, 0.0147, 0.4728], ["Mg", 0.4187, 0.3277, 0.6362]]}, "structure_after_r2scan": {"lattice_angstrom": [[11.361, 0.0, 0.0], [0.0, 11.361, 0.0], [0.0, 0.0, 32.957]], "sites_fractional": [["Ge", 0.9955, 0.0101, 0.4491], ["Ge", 0.2526, 0.2681, 0.4202], ["Ge", 0.0224, 0.5208, 0.4296], ["Ge", 0.2272, 0.7412, 0.4195], ["Ge", 0.5216, 0.0325, 0.4276], ["Ge", 0.732, 0.249, 0.4331], ["Ge", 0.4664, 0.4923, 0.423], ["Ge", 0.7281, 0.7497, 0.4478], ["Ge", 0.1134, 0.3813, 0.3822], ["Ge", 0.3759, 0.1254, 0.3839], ["Ge", 0.1063, 0.8946, 0.389], ["Ge", 0.3706, 0.6349, 0.3801], ["Ge", 0.6219, 0.3815, 0.3881], ["Ge", 0.8838, 0.1301, 0.3953], ["Ge", 0.6375, 0.8805, 0.3936], ["Ge", 0.8639, 0.6352, 0.3963], ["Ge", 0.9937, 0.2463, 0.3441], ["Ge", 0.2469, 0.9951, 0.344], ["Ge", 0.9955, 0.7524, 0.3471], ["Ge", 0.2497, 0.4992, 0.3415], ["Ge", 0.5011, 0.2536, 0.3435], ["Ge", 0.7571, 0.0054, 0.3476], ["Ge", 0.5101, 0.7597, 0.3451], ["Ge", 0.7542, 0.5056, 0.347], ["Ge", 0.125, 0.125, 0.3016], ["Ge", 0.375, 0.375, 0.3016], ["Ge", 0.125, 0.625, 0.3016], ["Ge", 0.375, 0.875, 0.3016], ["Ge", 0.625, 0.125, 0.3016], ["Ge", 0.875, 0.375, 0.3016], ["Ge", 0.625, 0.625, 0.3016], ["Ge", 0.875, 0.875, 0.3016], ["Ge", 0.0, 0.0, 0.2585], ["Ge", 0.25, 0.25, 0.2585], ["Ge", 0.0, 0.5, 0.2585], ["Ge", 0.25, 0.75, 0.2585], ["Ge", 0.5, 0.0, 0.2585], ["Ge", 0.75, 0.25, 0.2585], ["Ge", 0.5, 0.5, 0.2585], ["Ge", 0.75, 0.75, 0.2585], ["Ge", 0.125, 0.375, 0.2154], ["Ge", 0.375, 0.125, 0.2154], ["Ge", 0.125, 0.875, 0.2154], ["Ge", 0.375, 0.625, 0.2154], ["Ge", 0.625, 0.375, 0.2154], ["Ge", 0.875, 0.125, 0.2154], ["Ge", 0.625, 0.875, 0.2154], ["Ge", 0.875, 0.625, 0.2154], ["Ge", 0.0, 0.25, 0.1724], ["Ge", 0.25, 0.0, 0.1724], ["Ge", 0.0, 0.75, 0.1724], ["Ge", 0.25, 0.5, 0.1724], ["Ge", 0.5, 0.25, 0.1724], ["Ge", 0.75, 0.0, 0.1724], ["Ge", 0.5, 0.75, 0.1724], ["Ge", 0.75, 0.5, 0.1724], ["Ge", 0.125, 0.125, 0.1293], ["Ge", 0.375, 0.375, 0.1293], ["Ge", 0.125, 0.625, 0.1293], ["Ge", 0.375, 0.875, 0.1293], ["Ge", 0.625, 0.125, 0.1293], ["Ge", 0.875, 0.375, 0.1293], ["Ge", 0.625, 0.625, 0.1293], ["Ge", 0.875, 0.875, 0.1293], ["Ge", 0.9952, 0.0, 0.0833], ["Ge", 0.2473, 0.2499, 0.0864], ["Ge", 0.9996, 0.4956, 0.0844], ["Ge", 0.2505, 0.7509, 0.0847], ["Ge", 0.4986, 0.997, 0.0877], ["Ge", 0.7592, 0.2469, 0.0864], ["Ge", 0.4964, 0.5016, 0.0862], ["Ge", 0.7565, 0.7452, 0.0871], ["Ge", 0.122, 0.3658, 0.0407], ["Ge", 0.3678, 0.1169, 0.0454], ["Ge", 0.1138, 0.8651, 0.0404], ["Ge", 0.3793, 0.63, 0.0401], ["Ge", 0.6263, 0.3698, 0.0481], ["Ge", 0.8742, 0.1274, 0.0366], ["Ge", 0.6306, 0.873, 0.0481], ["Ge", 0.8723, 0.6195, 0.0404], ["Ge", 0.0248, 0.2258, 0.9901], ["Ge", 0.236, 0.9993, 0.0017], ["Ge", 0.0105, 0.7201, 0.9939], ["Ge", 0.2306, 0.5159, 0.0032], ["Ge", 0.5167, 0.226, 0.0089], ["Ge", 0.7188, 0.0112, 0.0013], ["Ge", 0.5383, 0.7372, 0.0009], ["Ge", 0.7248, 0.5051, 0.0018], ["O", 0.5869, 0.0968, 0.9852], ["Mg", 0.2293, 0.0379, 0.8177], ["Al", 0.5346, 0.0301, 0.7383], ["Mg", 0.6692, 0.2171, 0.6374], ["Mg", 0.9431, 0.4464, 0.828], ["O", 0.7249, 0.2218, 0.9064], ["O", 0.1042, 0.6274, 0.6018], ["O", 0.0129, 0.694, 0.5284], ["Mg", 0.1766, 0.0677, 0.9211], ["Al", 0.9588, 0.069, 0.5404], ["Mg", 0.3216, 0.6294, 0.6444], ["O", 0.3396, 0.1446, 0.926], ["O", 0.0301, 0.4799, 0.8833], ["O", 0.5039, 0.4544, 0.7421], ["Mg", 0.8909, 0.9818, 0.766], ["O", 0.0143, 0.104, 0.6366], ["O", 0.4425, 0.6189, 0.6835], ["O", 0.9717, 0.7447, 0.943], ["Mg", 0.5919, 0.4027, 0.5042], ["Mg", 0.4748, 0.3003, 0.7154], ["Mg", 0.9848, 0.0621, 0.8629], ["O", 0.3515, 0.486, 0.6106], ["O", 0.976, 0.7625, 0.8575], ["O", 0.6295, 0.8325, 0.8323], ["Mg", 0.8671, 0.3372, 0.9039], ["O", 0.1398, 0.0319, 0.474], ["Mg", 0.8339, 0.5994, 0.67], ["O", 0.3239, 0.786, 0.6237], ["Mg", 0.9048, 0.3749, 0.5129], ["Mg", 0.5985, 0.981, 0.5763], ["O", 0.2019, 0.863, 0.8394], ["Mg", 0.128, 0.2005, 0.601], ["O", 0.2724, 0.8199, 0.7246], ["Mg", 0.0993, 0.31, 0.8686], ["O", 0.2136, 0.2682, 0.4733], ["O", 0.4022, 0.3969, 0.8148], ["Al", 0.4477, 0.5318, 0.785], ["O", 0.7477, 0.3478, 0.7215], ["Mg", 0.4218, 0.8069, 0.7536], ["O", 0.8033, 0.1602, 0.6723], ["O", 0.828, 0.8913, 0.6434], ["Mg", 0.054, 0.2162, 0.7768], ["Mg", 0.6867, 0.4639, 0.7596], ["O", 0.5416, 0.1806, 0.7475], ["Mg", 0.6654, 0.8556, 0.7706], ["O", 0.4925, 0.9433, 0.7788], ["O", 0.9286, 0.2617, 0.8497], ["O", 0.1847, 0.9985, 0.5941], ["O", 0.632, 0.7748, 0.6559], ["Mg", 0.2952, 0.7179, 0.8489], ["O", 0.3468, 0.3913, 0.4297], ["O", 0.63, 0.6205, 0.9801], ["Mg", 0.6207, 0.3354, 0.9299], ["O", 0.6909, 0.9969, 0.7319], ["Mg", 0.5287, 0.234, 0.8054], ["Mg", 0.7905, 0.2197, 0.8139], ["Al", 0.4634, 0.1351, 0.5095], ["Al", 0.5811, 0.6758, 0.6939], ["O", 0.7551, 0.7294, 0.8984], ["O", 0.6803, 0.8288, 0.5715], ["O", 0.6564, 0.1161, 0.8309], ["Mg", 0.9578, 0.1405, 0.6943], ["O", 0.3069, 0.2003, 0.6043], ["O", 0.3122, 0.0994, 0.5276], ["Mg", 0.8052, 0.8257, 0.8438], ["O", 0.2506, 0.8255, 0.5402], ["Mg", 0.9245, 0.3796, 0.6221], ["O", 0.0401, 0.9679, 0.9123], ["Mg", 0.6868, 0.5744, 0.9157], ["O", 0.7901, 0.7585, 0.4978], ["Mg", 0.3327, 0.3924, 0.4921], ["O", 0.262, 0.5045, 0.5304], ["O", 0.1188, 0.361, 0.8083], ["O", 0.2631, 0.5506, 0.849], ["O", 0.8848, 0.5106, 0.7731], ["Mg", 0.4329, 0.5434, 0.5622], ["Al", 0.6989, 0.0856, 0.882], ["O", 0.8307, 0.8221, 0.783], ["Mg", 0.7361, 0.4935, 0.5856], ["Mg", 0.3412, 0.8931, 0.6732], ["O", 0.9613, 0.8624, 0.4595], ["Mg", 0.1837, 0.5332, 0.904], ["O", 0.7512, 0.3096, 0.4857], ["O", 0.8124, 0.6457, 0.6109], ["O", 0.5083, 0.8174, 0.9564], ["O", 0.6926, 0.5687, 0.6978], ["O", 0.2734, 0.4669, 0.9556], ["Mg", 0.4312, 0.6889, 0.4872], ["Mg", 0.1994, 0.6706, 0.7419], ["O", 0.5702, 0.9998, 0.8964], ["Mg", 0.0677, 0.6509, 0.6594], ["O", 0.2721, 0.3519, 0.8882], ["O", 0.3153, 0.7869, 0.4604], ["O", 0.9047, 0.0856, 0.4887], ["O", 0.6349, 0.131, 0.4486], ["O", 0.0746, 0.739, 0.7746], ["Mg", 0.5254, 0.997, 0.8338], ["Al", 0.3189, 0.0636, 0.5817], ["O", 0.1421, 0.6224, 0.4443], ["O", 0.4616, 0.7387, 0.879], ["Mg", 0.1161, 0.8196, 0.5776], ["O", 0.1429, 0.1171, 0.9807], ["O", 0.4649, 0.2877, 0.504], ["O", 0.1133, 0.6065, 0.9865], ["Mg", 0.1323, 0.5947, 0.5051], ["Mg", 0.743, 0.1377, 0.5148], ["O", 0.9968, 0.2695, 0.941], ["O", 0.009, 0.4663, 0.4793], ["O", 0.1837, 0.0999, 0.7629], ["O", 0.286, 0.53, 0.765], ["Mg", 0.1543, 0.9483, 0.7326], ["Mg", 0.8825, 0.892, 0.9227], ["O", 0.0127, 0.9769, 0.8099], ["O", 0.9821, 0.9663, 0.7132], ["O", 0.155, 0.1373, 0.8643], ["O", 0.7484, 0.3764, 0.6265], ["O", 0.5595, 0.4604, 0.8949], ["Mg", 0.0998, 0.8132, 0.8992], ["O", 0.9788, 0.9169, 0.5465], ["O", 0.7518, 0.4413, 0.954], ["Mg", 0.7342, 0.1777, 0.7278], ["Al", 0.5328, 0.7131, 0.8311], ["Al", 0.9347, 0.8126, 0.5093], ["Mg", 0.9165, 0.6244, 0.8906], ["Mg", 0.642, 0.9478, 0.6719], ["Al", 0.9417, 0.8579, 0.6774], ["O", 0.4294, 0.9577, 0.5794], ["O", 0.5832, 0.5733, 0.8136], ["O", 0.0663, 0.8447, 0.6443], ["Mg", 0.2823, 0.9274, 0.4937], ["Mg", 0.9528, 0.6108, 0.575], ["O", 0.3979, 0.1167, 0.8288], ["O", 0.1009, 0.36, 0.6184], ["O", 0.9592, 0.4812, 0.6723], ["Mg", 0.6369, 0.7088, 0.5323], ["O", 0.9352, 0.7146, 0.6969], ["Al", 0.1194, 0.9916, 0.6416], ["O", 0.306, 0.3285, 0.6933], ["O", 0.8955, 0.4515, 0.5642], ["O", 0.4785, 0.9724, 0.6936], ["Mg", 0.8345, 0.0602, 0.6227], ["Al", 0.7375, 0.7846, 0.6174], ["O", 0.2253, 0.7054, 0.9085], ["Mg", 0.1258, 0.4049, 0.6775], ["Al", 0.1795, 0.1518, 0.5053], ["Mg", 0.6604, 0.4536, 0.846], ["O", 0.5915, 0.0958, 0.5334], ["O", 0.8813, 0.1606, 0.7648], ["O", 0.8042, 0.4928, 0.8738], ["Mg", 0.6122, 0.8308, 0.9032], ["O", 0.4687, 0.5156, 0.4768], ["O", 0.2162, 0.027, 0.6809], ["Mg", 0.1912, 0.48, 0.5873], ["O", 0.8386, 0.1275, 0.5655], ["O", 0.7603, 0.9342, 0.9595], ["O", 0.6104, 0.5199, 0.5474], ["Mg", 0.6626, 0.4149, 0.6764], ["O", 0.5918, 0.7118, 0.4692], ["O", 0.0745, 0.1765, 0.5426], ["Mg", 0.4019, 0.4604, 0.8712], ["O", 0.8197, 0.9862, 0.8752], ["O", 0.6546, 0.0522, 0.6242], ["O", 0.4864, 0.3097, 0.9656], ["O", 0.1982, 0.5727, 0.6871], ["Mg", 0.4615, 0.032, 0.9411], ["O", 0.5759, 0.7447, 0.7403], ["O", 0.4058, 0.6949, 0.7998], ["Al", 0.3699, 0.8143, 0.5739], ["Mg", 0.3509, 0.497, 0.7106], ["Mg", 0.915, 0.684, 0.7592], ["Mg", 0.219, 0.1833, 0.7114], ["Mg", 0.3272, 0.3092, 0.9426], ["Mg", 0.3195, 0.1973, 0.8701], ["Mg", 0.3606, 0.7805, 0.9286], ["Al", 0.0606, 0.8302, 0.8173], ["O", 0.5363, 0.306, 0.6608], ["Mg", 0.9107, 0.3983, 0.7251], ["O", 0.4586, 0.7099, 0.5463], ["O", 0.2961, 0.936, 0.9567], ["O", 0.0567, 0.2766, 0.7154], ["O", 0.6728, 0.3416, 0.8046], ["Al", 0.2463, 0.4476, 0.8091], ["O", 0.4357, 0.0192, 0.4721], ["Mg", 0.3808, 0.3252, 0.6352]]}, "definitions": "The barrier for holes is the channel's valence edge less the insulator's, and that for electrons is the insulator's conduction edge less the channel's. By our own rule, the glass's valence edge passes over one filled level for every 20 anions, which in oxides usually puts it 0.2 to 0.7 eV under the highest, and with nitrogen can put it further. Its conduction edge passes over up to as many empty levels that are spread over fewer than ten atoms.", "run_times": ["r²SCAN and HSE06 on the channel's crystal in our DFT code (8 atoms): 44 s on 16 vCPUs (Intel Xeon).", "melt, quench and vibrations of the glass with PET-MAD, 6 runs (126 atoms): 2,616 to 4,400 s each on 4 vCPUs (AMD EPYC).", "r²SCAN relaxation of the glass in our DFT code, 6 runs (126 atoms): 61 to 354 s each on 16 vCPUs (AMD EPYC, Intel Xeon).", "levels of the glass in our DFT code, once with HSE06 and twice with dielectric-dependent PBE0, 6 runs (126 atoms): 252 to 393 s each on 16 vCPUs (AMD EPYC, Intel Xeon).", "melt and quench of the insulator on the channel with PET-MAD, 10 runs (272 atoms): 838 to 3,652 s each on 16 vCPUs (AMD EPYC, Intel Xeon).", "r²SCAN relaxation of the stack in our DFT code, 10 runs (272 atoms): 237 to 518 s each on 16 vCPUs (AMD EPYC, Intel Xeon)."]}